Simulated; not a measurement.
{"formula": "Ba2Pt4CuAs3", "space_group": "P-4m2", "property": "optical response and colour of a metal", "method": {"name": "r²SCAN", "program": "dft", "known_error": "In our tests on 21 metals, its reflectance near 633 nm missed the measured one by 4 percentage points in the median, but by 19 to 28 in copper, TiN and AuAl₂, and in an earlier test by 38 in VN."}, "notes": ["The spectrum is that of independent particles, without local fields or spin–orbit coupling. The free electrons' damping isn't calculated, but taken as 0.1 eV. The transitions between bands are smeared by 0.1 eV, and their lifetimes, which would smooth peaks and dips, are left out.", "A reflectance is a flat surface's at normal incidence, and the colour is that of its mirror reflection in daylight. They and ε are means over polarisations. The film is free-standing and has that mean ε, and the sunlight is AM1.5G. The sphere is far smaller than the wavelength, and a value for a range is a mean over photon energy.", "The lowest plasmon is taken as the first energy at which ε₁ rises through zero with an ε₂ under 2, or under 5 if that zero is sharp. The strongest peak of energy loss can lie far higher. Over 8 eV ε₁ often grazes zero, so the plasmon can be many eV wide, and another zero could have counted. Its energy hasn't been tested against measurement."], "values": {"unscreened_plasma_energy_of_free_electrons_eV": 3.96, "least_unscreened_plasma_energy_over_polarisations_eV": 3.11, "polarisation_of_plasmon_and_onset": "across c", "lowest_plasmon_eV": 12.68, "interband_onset_eV": null, "reflectance_percent": {"450 nm": 39, "550 nm": 47, "633 nm": 46, "650 nm": 46}, "permittivity_at_633_nm": {"ε1": 3.0, "ε2": 14}, "interband_ε2": {"0.5 eV": 34, "0.75 eV": 20, "1 eV": 16, "1.25 eV": 13, "1.5 eV": 14, "2 eV": 13, "3 eV": 10, "5 eV": 6.6}, "colour_CIELAB": {"L*": 74, "a*": -4, "b*": 7, "C*": 8}, "sunlight_absorbed_by_an_opaque_piece_percent": 50, "daylight_through_a_10_nm_film_percent": 33, "width_of_hyperbolic_range_eV": 0.0, "absorption_of_a_small_sphere_in_water_um2_per_um3": {"400 to 700 nm": 18, "700 to 1350 nm": 8.5}, "mean_interband_ε2_from_800_to_2500_nm": 18}, "structure": {"cell": {"a": 4.513, "c": 10.09}, "sites": [["Ba", "2g", 0, 0.5, 0.2563], ["Pt", "1a", 0, 0, 0], ["Pt", "1b", 0.5, 0.5, 0], ["Pt", "2g", 0, 0.5, 0.616], ["Cu", "1c", 0.5, 0.5, 0.5], ["As", "1d", 0, 0, 0.5], ["As", "2g", 0, 0.5, 0.8736]], "relaxed_in": "r²SCAN", "starting_structure": "a calculated one from the Alexandria database"}, "ground_state": {"method": "r²SCAN", "program": "dft", "energy_above_hull_meV_per_atom": 88, "magnetic_order": "none"}, "notes_on_the_results": {"notes": ["The free electrons' plasma energy is 3.96 eV (4.3 across c and 3.1 along c). The plasmon is given for light polarised across c, where the crystal conducts best. That polarisation's ε₁ first rises through zero at 1.27 eV, but with an ε₂ of 11 that is too damped to count as a plasmon. The lowest zero that is sharp, or has little loss, is the plasmon at 12.68 eV.", "For light polarised across c, the ε₂ of the transitions between bands is already over 1 at 0.3 eV, the lowest energy that is looked at, so no onset is given. A clear window, in which it stays under 1 just above the plasmon, is looked for only where the plasmon lies under 5 eV.", "At 633 nm, by axis, ε is 7.4 + 12i across c and −5.7 + 16i along c. Depending on the polarisation, it reflects 40% across c and 58% along c, a contrast of 18 points.", "Between 0.5 and 5 eV, a small sphere of it in water absorbs with its most prominent peak at 2.64 eV, where its cross-section for each volume is 27 μm² per μm³ and ε is −1.8 + 5.1i for the polarisation that absorbs most. By 5 eV that cross-section has risen further, to 48. The sphere's plasmon needs ε₁ near −3.5 and a small ε₂.", "From 1.64 eV to 2.75 eV, ε₁ is negative for one polarisation and positive for another, and that is the widest of several such stretches. But to count as hyperbolic it has to be larger in size than ε₂ in both, and no such range is 0.05 eV wide. Within that stretch it comes nearest at 2.12 eV, where ε is 7.4 + 14i across c and −5.6 + 12i along c."]}, "run_times": {"this_property": ["r²SCAN single point with independent-particle optics (10 atoms, 294 k-points, 147-point k-mesh for the optics, 170 bands, k·p interpolation between the k-points): 99 s on 4 vCPUs (AMD EPYC)."]}}